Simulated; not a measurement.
{"formula": "Sc2Rh2Au", "space_group": "P4/mbm", "property": "orbital make-up of the electronic states", "method": {"name": "r²SCAN, with Löwdin's projections of the states", "program": "our DFT code", "known_error": "In our tests on 61 crystals, our DFT code and VASP agreed within 0.05 eV on a centre and 1 point on a share nine times in ten, but another choice of orbitals often changes a share by 10 to 60% of itself, and typically moves a centre by 0.1 eV, or by 0.3 for an early metal's d and 0.7 for a metal's p."}, "notes": ["Our DFT code projects the states on free atoms' orbitals, made orthogonal by Löwdin's method, and our own script averages over energy, so counts and shares are approximate.", "A shell's centre is the mean energy of the middle 80% of its filled states, over all its element's atoms, and its marks are the means around their 10% and 90% points. Its count includes its share of the bonds, so a formally empty shell has one too.", "Energies are from the Fermi level, and states are counted down to −12 eV, or −17 for Sc 3d. A shell may have gaps between its marks, so its centre is a mean and needn't be a level. Weight in a distant band can pull a mark far out, and the centre too.", "Densities of states are of both spins, and are converged to about 5%, except beside narrow peaks and in dips. Those at the Fermi level are averaged over about 0.1 eV, so beside a steep edge they take in its tail.", "The rest of the states lies in shells that aren't named, such as most elements' outer s, or in no orbital, as between the atoms. Most metals' empty p shells aren't projected on, so their neighbours' counts and shares take in part of that weight.", "The d shell of Sc is wide enough to take in part of the neighbours' states, so its weight in the filled states and at the Fermi level can be too high.", "These states are calculated without spin–orbit coupling, which would split Au 5d."], "structure": {"cell": {"a": 7.173, "c": 3.377}, "sites": [["Sc", "4g", 0.167, 0.667, 0], ["Rh", "4h", 0.3639, 0.8639, 0.5], ["Au", "2b", 0, 0, 0.5]], "relaxed_in": "r²SCAN", "starting_structure": "a calculated one from the Alexandria database"}, "values": {"filled_shells": {"Sc 3d": {"electrons_per_atom": 1.7, "centre_eV": -2.58, "lower_mark_eV": -4.9, "upper_mark_eV": -0.5}, "Rh 4d": {"electrons_per_atom": 8.5, "centre_eV": -2.51, "lower_mark_eV": -4.3, "upper_mark_eV": -1.2}, "Au 5d": {"electrons_per_atom": 9.6, "centre_eV": -4.73, "lower_mark_eV": -5.4, "upper_mark_eV": -2.5}}, "states_at_the_fermi_level_per_eV_per_atom": 0.51, "mean_states_per_eV_per_atom_in_ranges_from_the_fermi_level": {"−1.5 to 0 eV": 0.57, "−0.3 to 0 eV": 0.54, "0 to 0.3 eV": 0.46, "0 to 1.5 eV": 0.65}, "shares_at_the_fermi_level_percent": {"Sc 3d": 35, "Rh 4d": 33, "Au 5d": 5, "the rest": 28}, "states_at_the_fermi_level_per_eV_per_atom_of_its_element": {"Sc 3d": 0.44, "Rh 4d": 0.41, "Au 5d": 0.12}}, "ground_state": {"method": "r²SCAN", "program": "our DFT code", "energy_above_hull_meV_per_atom": 102, "magnetic_order": "none"}, "notes_on_the_results": {"notes": ["Within 1.5 eV of the Fermi level the density of states, per eV and atom and averaged over about 0.1 eV, is highest (1.10) at the lower end of that range. Within 1.5 eV of the Fermi level it is lowest (0.24) at −0.45 eV."]}, "run_times": {"this_property": ["Our DFT code, r²SCAN single point with density of states (10 atoms, 275 k-points, 1,539-point k-mesh for the density of states): 15 s on 16 vCPUs (AMD EPYC)."]}}